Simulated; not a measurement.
{"material": "amorphous SiO₂/largely crystalline HfO₂ with an oxide layer of 50% B and 50% P", "family": "dipole layers between amorphous silica and largely crystalline hafnia", "design": {"dopant": "P", "codopant": "B", "share": 50}, "added_cations_1e14_per_cm2": {"B": 3.63, "P": 3.63}, "method": "Learned potentials made this structure. NEP89 quenched the two films, and PET-MAD relaxed them, and then, with every mass set to 25 u, melted the middle of the stack at 5000 K, held it at 3200 K for 4.5 ps, cooled it to 1400 K in 9 ps and then to 100 K, and relaxed it. r²SCAN at 500 eV (PAW, Γ point, dipole correction) then relaxed it for up to 12 steps, towards 0.12 eV/Å. Atoms tagged 0 stayed where the potentials put them, and those tagged 2 moved as one body. The undoped stacks' and crystalline oxides' values were calculated beforehand in the DFT code, with the same PAW files. A threshold shift is the vacuum step of a blank, which is the same stack with a layer of HfO₂, less this stack's. In trials with P alone, no chain of bonds joined the silica to the hafnia in 3 of 16 cells. The shift of such a cell is that of two separate faces with the oxide between them, and not of a bonded gate stack.", "check_against_measurements": "This method missed its check: for six elements, differences between mean shifts were 0.32 V off, where 0.25 was allowed and predicting no change gives 0.44. That supports a large change's direction, and not its size. The other quantities are unchecked. No measured shift was compared for B. No measured shift was compared for P.", "limits": "There is no silicon channel, gate metal or fixed charge, and the layer was put at the interface by hand. The potentials have no explicit long-range electrostatics. PET-MAD's energies favour large dipoles more than r²SCAN's do, so it probably exaggerates differences between layers. The slab's free faces can set its gap. The melt's height is fixed by an assumed volume for each oxide, which the added thickness mostly repeats.", "note": "This is one small glass. Its step scatters from glass to glass by 0.6 to 1.2 V, depending on the layer, so only the mean of many is a prediction. A state's shares are as the DFT code divides it among the atoms, and another division would give other shares.", "zero_of_the_shifts": "The blank only adds HfO₂ to HfO₂, which should shift nothing, yet its vacuum step lies 0.26 ± 0.05 V from that of the stack with no layer, for an unknown cause. So the zero of these shifts is unsure by about that much, and those from the blank were mostly more negative than the measured ones.", "threshold_shift_of_all_cells_V": {"mean": -0.343, "standard_error": 0.113, "cells": 126, "mean_from_the_stack_with_no_layer": -0.078}, "r2SCAN": {"vacuum_step_hafnia_less_silica_eV": -0.171, "slab_gap_eV": 4.132, "highest_filled_state_shares": {"O": 0.94, "Si": 0.0, "Hf": 0.06, "P": 0.0, "B": 0.0}, "lowest_empty_state_shares": {"O": 0.43, "Si": 0.01, "Hf": 0.56, "P": 0.01, "B": 0.0}, "threshold_shift_V": -1.218, "largest_force_left_eV_per_angstrom": 0.443, "dopants": {"B": {"effective_coordination_number": 2.93, "oxygen_bond_angstrom": 1.375, "share_of_its_oxygens_on_Si": 0.4, "share_of_its_oxygens_on_Hf": 0.2}, "P": {"effective_coordination_number": 3.95, "oxygen_bond_angstrom": 1.541, "share_of_its_oxygens_on_Si": 0.12, "share_of_its_oxygens_on_Hf": 0.75}}, "Si_O_Si_bridges": 44, "oxygens_on_one_Si": 8, "O_O_bonds": 0}, "structure_from_the_learned_potentials": {"cell_angstrom": [10.5, 10.5, 29.0], "elements": "O O O Si O O Si Si O O O O O O Si O O Si Si O O O Si O O Si Si Si Si O O O Si Si O O O O O O O O O Si O Si O O O O O O Si Si Si O Si O Si O Si O O Si O Si Si O O O O O O O Hf O O O Hf O O O Hf O O O O Hf Hf Hf O Hf Hf Hf O Hf Hf O Hf O Hf Hf O O O Hf Hf O O O O O Hf O O O Hf O O O Hf Hf O Hf O Hf Hf O O O O O O O O O Hf O O O O O O O O O P O B P O O O O O B P O O O B O O O P O O B", "tags": "001010111011001110000110000011110101011110001100110011000111111100001100212122211211121222112121112111212212211112122212222121111112221122221212111111111111111111111111", "positions_angstrom": [[1.993, 1.491, 8.628], [4.124, 2.274, 7.232], [1.888, 8.955, 12.018], [9.264, 4.665, 5.707], [8.641, 8.497, 9.334], [5.684, 2.677, 5.2], [5.031, 9.57, 9.197], [3.616, 4.105, 11.016], [8.298, 0.376, 10.226], [8.797, 4.752, 7.262], [7.039, 8.583, 11.31], [0.829, 5.738, 9.429], [2.145, 7.383, 7.692], [10.11, 0.345, 8.384], [6.403, 5.025, 10.354], [8.842, 2.407, 12.26], [3.463, 3.419, 9.562], [0.971, 0.713, 7.621], [4.201, 2.12, 5.626], [4.209, 0.537, 5.264], [8.827, 8.846, 5.717], [3.934, 3.059, 12.218], [8.787, 10.082, 8.906], [0.707, 1.694, 6.338], [6.186, 9.282, 5.696], [2.077, 8.446, 6.459], [9.853, 7.606, 6.027], [4.667, 9.713, 6.084], [3.32, 1.728, 12.91], [4.462, 8.911, 12.397], [10.09, 4.414, 11.366], [6.497, 4.446, 8.842], [0.854, 7.152, 8.656], [8.761, 3.563, 11.072], [7.365, 2.613, 7.331], [4.885, 5.136, 10.884], [4.688, 10.034, 7.673], [7.341, 6.326, 10.216], [0.441, 6.766, 11.87], [9.779, 9.188, 11.926], [0.747, 8.315, 9.801], [10.065, 7.369, 7.653], [2.804, 2.816, 5.053], [7.881, 3.848, 8.249], [4.235, 1.104, 14.122], [4.256, 1.588, 15.665], [1.689, 9.894, 7.064], [1.978, 3.761, 7.33], [8.197, 4.123, 14.03], [5.946, 8.227, 8.995], [3.549, 8.567, 5.784], [7.71, 10.076, 7.72], [3.281, 9.56, 11.506], [0.79, 5.428, 11.031], [2.926, 2.761, 8.199], [8.186, 3.61, 5.034], [1.425, 3.113, 5.944], [3.622, 9.255, 9.952], [7.179, 10.196, 11.209], [7.838, 10.35, 12.722], [7.254, 7.872, 9.89], [7.269, 4.117, 11.373], [3.869, 8.489, 14.79], [0.546, 8.318, 11.419], [9.304, 6.249, 5.291], [7.235, 2.443, 5.709], [7.643, 9.903, 6.11], [7.726, 0.898, 5.418], [8.782, 3.253, 9.483], [2.249, 4.865, 11.432], [0.268, 4.088, 5.374], [0.856, 7.983, 5.475], [8.353, 4.994, 23.913], [9.652, 8.974, 20.011], [1.808, 3.241, 23.537], [5.753, 1.375, 16.325], [8.35, 1.495, 23.909], [0.337, 10.242, 22.152], [9.723, 8.491, 22.438], [10.107, 5.24, 16.291], [2.579, 4.97, 16.555], [0.335, 3.243, 22.15], [5.526, 8.498, 18.622], [9.349, 0.81, 17.832], [0.803, 1.524, 15.659], [3.06, 10.249, 21.954], [4.692, 6.65, 18.68], [1.809, 10.242, 23.54], [1.809, 6.741, 23.533], [7.06, 6.742, 23.541], [4.18, 1.58, 20.224], [2.619, 3.195, 19.883], [4.475, 8.494, 22.436], [2.728, 10.069, 19.881], [3.103, 8.494, 23.906], [8.504, 0.07, 19.798], [0.314, 8.308, 18.521], [1.726, 6.921, 18.098], [7.056, 3.241, 23.538], [4.298, 8.465, 20.363], [5.751, 4.702, 18.836], [8.267, 5.108, 15.875], [0.66, 1.493, 23.966], [4.152, 9.98, 18.48], [3.103, 4.991, 23.904], [9.723, 1.492, 22.438], [0.859, 1.272, 17.645], [5.912, 8.496, 23.966], [5.585, 3.241, 22.148], [6.682, 0.055, 18.756], [9.533, 1.499, 20.393], [1.758, 1.368, 19.638], [5.071, 1.334, 18.431], [3.062, 6.744, 21.95], [7.458, 7.806, 19.103], [5.588, 6.744, 22.151], [4.47, 1.491, 22.438], [0.662, 4.995, 23.963], [3.953, 3.221, 15.469], [8.311, 10.242, 21.955], [7.058, 10.242, 23.538], [9.721, 4.992, 22.438], [8.353, 8.492, 23.911], [0.883, 5.134, 17.762], [0.662, 8.489, 23.964], [3.013, 6.693, 19.84], [7.842, 1.331, 16.518], [6.333, 2.841, 18.777], [3.854, 3.429, 18.086], [1.401, 9.907, 18.13], [9.569, 6.358, 18.893], [8.31, 6.742, 21.955], [0.338, 6.742, 22.144], [5.911, 4.992, 23.963], [1.114, 3.207, 18.165], [1.728, 5.029, 19.799], [4.474, 4.992, 22.434], [5.909, 1.492, 23.964], [3.056, 3.238, 21.951], [3.102, 1.494, 23.914], [4.275, 4.778, 20.294], [8.307, 3.246, 21.954], [1.738, 8.333, 20.123], [5.589, 10.243, 22.145], [10.401, 3.057, 14.099], [5.481, 8.316, 16.682], [8.911, 2.801, 13.777], [5.813, 0.068, 10.307], [8.931, 9.525, 12.963], [8.021, 6.379, 18.981], [8.086, 3.269, 16.617], [8.409, 1.612, 14.576], [7.412, 5.78, 17.658], [5.952, 8.428, 14.261], [9.32, 9.041, 14.205], [5.141, 8.37, 15.416], [3.86, 4.189, 16.673], [7.841, 9.738, 16.058], [1.879, 2.03, 13.554], [9.901, 8.476, 16.644], [0.903, 2.146, 14.485], [5.192, 4.904, 16.747], [3.214, 0.652, 11.736], [3.301, 1.196, 16.882], [8.745, 8.596, 15.62], [8.155, 7.201, 15.424], [7.354, 5.41, 19.964], [4.708, 8.623, 13.676]]}, "structure_after_r2SCAN": {"cell_angstrom": [10.5, 10.5, 29.0], "elements": "O O O Si O O Si Si O O O O O O Si O O Si Si O O O Si O O Si Si Si Si O O O Si Si O O O O O O O O O Si O Si O O O O O O Si Si Si O Si O Si O Si O O Si O Si Si O O O O O O O Hf O O O Hf O O O Hf O O O O Hf Hf Hf O Hf Hf Hf O Hf Hf O Hf O Hf Hf O O O Hf Hf O O O O O Hf O O O Hf O O O Hf Hf O Hf O Hf Hf O O O O O O O O O Hf O O O O O O O O O P O B P O O O O O B P O O O B O O O P O O B", "tags": "001010111011001110000110000011110101011110001100110011000111111100001100212122211211121222112121112111212212211112122212222121111112221122221212111111111111111111111111", "positions_angstrom": [[1.993, 1.491, 8.628], [4.124, 2.274, 7.232], [1.808, 9.311, 11.945], [9.264, 4.665, 5.707], [8.623, 8.527, 9.36], [5.684, 2.677, 5.2], [5.045, 9.648, 9.219], [3.621, 4.153, 10.979], [8.342, 0.441, 10.206], [8.797, 4.752, 7.262], [7.039, 8.697, 11.355], [0.875, 5.764, 9.448], [2.145, 7.383, 7.692], [10.11, 0.345, 8.384], [6.36, 5.1, 10.317], [8.878, 2.635, 12.295], [3.466, 3.428, 9.546], [0.971, 0.713, 7.621], [4.201, 2.12, 5.626], [4.209, 0.537, 5.264], [8.827, 8.846, 5.717], [4.078, 3.133, 12.138], [8.788, 10.098, 8.906], [0.707, 1.694, 6.338], [6.186, 9.282, 5.696], [2.077, 8.446, 6.459], [9.853, 7.606, 6.027], [4.667, 9.713, 6.084], [3.57, 1.855, 13.0], [4.313, 8.537, 12.383], [9.981, 4.682, 11.341], [6.514, 4.51, 8.812], [0.854, 7.152, 8.656], [8.724, 3.722, 11.077], [7.365, 2.613, 7.331], [4.825, 5.244, 10.778], [4.688, 10.034, 7.673], [7.306, 6.397, 10.253], [0.667, 6.891, 11.902], [9.734, 9.187, 11.897], [0.743, 8.341, 9.777], [10.065, 7.369, 7.653], [2.804, 2.816, 5.053], [7.881, 3.848, 8.249], [4.512, 1.636, 14.302], [4.542, 2.278, 15.773], [1.689, 9.894, 7.064], [1.978, 3.761, 7.33], [8.504, 4.51, 14.024], [5.922, 8.279, 9.057], [3.549, 8.567, 5.784], [7.71, 10.076, 7.72], [3.353, 9.58, 11.588], [0.817, 5.517, 11.06], [2.926, 2.761, 8.199], [8.186, 3.61, 5.034], [1.425, 3.113, 5.944], [3.645, 9.395, 10.005], [7.227, 10.3, 11.209], [7.907, 10.53, 12.704], [7.232, 7.943, 9.954], [7.197, 4.186, 11.353], [3.938, 8.979, 14.798], [0.577, 8.434, 11.397], [9.304, 6.249, 5.291], [7.235, 2.443, 5.709], [7.643, 9.903, 6.11], [7.726, 0.898, 5.418], [8.773, 3.311, 9.507], [2.218, 4.812, 11.442], [0.268, 4.088, 5.374], [0.856, 7.983, 5.475], [8.795, 5.838, 23.916], [10.094, 9.743, 20.028], [2.25, 4.085, 23.54], [6.023, 2.11, 16.457], [8.792, 2.338, 23.911], [0.779, 11.086, 22.154], [10.165, 9.335, 22.441], [10.463, 5.727, 16.312], [3.021, 5.733, 16.607], [0.777, 4.087, 22.152], [5.9, 9.253, 18.502], [9.859, 1.386, 17.839], [1.029, 2.112, 15.635], [3.502, 11.093, 21.956], [5.034, 7.472, 18.589], [2.251, 11.086, 23.542], [2.251, 7.584, 23.535], [7.502, 7.585, 23.543], [4.603, 2.421, 20.268], [3.017, 3.973, 19.91], [4.917, 9.338, 22.438], [3.21, 10.87, 19.876], [3.545, 9.338, 23.908], [9.028, 0.901, 19.804], [0.749, 9.113, 18.512], [2.106, 7.686, 18.107], [7.498, 4.085, 23.54], [4.761, 9.264, 20.318], [6.149, 5.568, 18.856], [8.636, 5.568, 15.869], [1.102, 2.336, 23.968], [4.718, 10.887, 18.512], [3.545, 5.835, 23.906], [10.165, 2.336, 22.44], [1.412, 2.022, 17.595], [6.354, 9.339, 23.968], [6.027, 4.085, 22.15], [7.298, 1.048, 18.608], [10.016, 2.347, 20.379], [2.204, 2.138, 19.659], [5.628, 2.252, 18.556], [3.504, 7.587, 21.952], [7.887, 8.623, 18.794], [6.03, 7.587, 22.154], [4.912, 2.335, 22.44], [1.104, 5.838, 23.966], [4.319, 3.918, 15.498], [8.753, 11.086, 21.957], [7.5, 11.086, 23.54], [10.163, 5.836, 22.441], [8.795, 9.336, 23.914], [1.278, 5.879, 17.766], [1.104, 9.333, 23.966], [3.396, 7.491, 19.845], [8.241, 1.789, 16.664], [6.788, 3.76, 19.012], [4.309, 4.158, 18.1], [1.908, 10.652, 18.138], [9.977, 7.133, 18.843], [8.752, 7.586, 21.958], [0.78, 7.585, 22.146], [6.353, 5.836, 23.965], [1.567, 3.963, 18.158], [2.126, 5.808, 19.796], [4.916, 5.836, 22.436], [6.351, 2.335, 23.966], [3.498, 4.081, 21.953], [3.544, 2.337, 23.916], [4.677, 5.651, 20.291], [8.749, 4.089, 21.956], [2.189, 9.143, 20.125], [6.031, 11.087, 22.147], [10.663, 3.354, 13.835], [5.677, 9.116, 16.564], [9.129, 3.142, 13.767], [5.869, 0.158, 10.282], [9.054, 9.781, 12.951], [8.438, 7.181, 18.867], [8.437, 3.763, 16.647], [8.68, 2.005, 14.649], [7.874, 6.396, 17.629], [5.911, 8.258, 14.244], [9.629, 9.621, 14.203], [5.225, 8.783, 15.38], [4.281, 4.917, 16.683], [8.184, 10.225, 16.119], [2.05, 2.071, 13.457], [10.34, 9.092, 16.605], [1.124, 2.466, 14.366], [5.621, 5.624, 16.722], [3.694, 0.582, 12.049], [3.447, 1.976, 16.893], [9.14, 9.132, 15.64], [8.588, 7.733, 15.425], [7.701, 6.398, 19.953], [4.669, 8.552, 13.678]]}, "run_times": ["melt and quench of 2 cells with the learned potential PET-MAD, 64 runs (168 atoms): 2,124 to 6,098 s each on 4 vCPUs (AMD EPYC, Intel Xeon).", "r²SCAN relaxation, 128 runs (168 atoms): 118 to 1,279 s each on 16 vCPUs (AMD EPYC, Intel Xeon).", "HSE06 single point, 4 runs (168 atoms): 417 to 1,063 s each on 16 vCPUs (AMD EPYC, Intel Xeon)."]}